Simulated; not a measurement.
{"formula": "MnTiO3", "space_group": "R-3", "property": "the electronic and static permittivities, Born charges and optical vibrations at Γ", "method": {"name": "the dielectric response, starting from the crystal as relaxed in PBE0", "program": "our DFT code", "run_in": "PBE0", "as_run": ["Our DFT code calculated the response to a field and the vibrations at Γ by perturbation theory in PBE0, for the relaxed crystal, in its magnetic order. The force constants come from a coarser k-mesh than usual, on which soft polar vibrations come out too soft."], "by_quantity": ["birefringence: PBE0, of the electrons alone, at long wavelengths; in size", "refractive index: PBE0, of the electrons alone, at long wavelengths"], "in_general": "Perturbation theory gives the electronic permittivity and, except in most magnets, the Born charges. Where it can't take the ground state's functional, another stands in. Harmonic vibrations give the ions' part. Against measurements, r²SCAN's electronic permittivity was typically 5% off (HSE06's 2%), at worst 31% high or 66% low, and the top frequency 3%. Across 120 crystals, r²SCAN's static permittivity was typically 4% off below 20, and 21% above. Our DFT code gives the electrons' response and force constants. A repeat uses VASP. Our own scripts take slopes where runs give only forces or Berry phases, impose symmetry and sum rules, find the modes, and apply Gonze and Lee's formulas."}, "notes": ["Our DFT code calculated the response to a field and the vibrations at Γ by perturbation theory in PBE0, for the relaxed crystal, in its magnetic order. The force constants come from a coarser k-mesh than usual, on which soft polar vibrations come out too soft."], "structure": {"cell": {"a": 5.121, "c": 14.294}, "sites": [["Mn", "6c", 0, 0, 0.1407], ["Ti", "6c", 0, 0, 0.3526], ["O", "18f", 0.0136, 0.378, 0.9231]], "relaxed_in": "PBE0", "starting_structure": "a measured one from the Crystallography Open Database"}, "values": {"electronic_permittivity": 4.93, "static_permittivity": 22.3, "refractive_index": 2.221, "birefringence": 0.171, "lowest_optical_vibration_at_Γ_in_cm⁻¹": 160, "highest_vibration_at_Γ_without_the_longitudinal_shift_in_cm⁻¹": 702, "highest_vibration_at_Γ_with_the_longitudinal_shift_in_cm⁻¹": 771}, "notes_on_the_results": {"notes": ["Electronic permittivity ε∞, with the ions held: 5.18 in the plane of a and b and 4.43 along c, with a mean of 4.93. Well below the gap and above the vibrations, the mean gives a refractive index of 2.221, and the birefringence is 0.171, with the lower index for a field along c.", "Born charges in e, as means over directions: Mn +2.63, Ti +5.00 (principal values +3.56, +5.72 and +5.72), O −2.55 (principal values −3.78, −2.46 and −1.40).", "Static permittivity, with the ions free and the cell held: 25.1 in the plane of a and b and 16.7 along c, with a mean of 22.3. Of the 17.4 that the ions add to the mean, 7.09 comes from the vibration at 283 cm⁻¹ (kinetic energy 70% O and 26% Ti), 3.12 from that at 214 cm⁻¹ (56% Mn and 41% O) and 2.35 from that at 203 cm⁻¹ (59% Mn, 21% Ti and 19% O). The polar vibrations' mean frequency, weighted by what each adds and taken over inverse squares, is 271 cm⁻¹.", "Optical vibrations at Γ, without the longitudinal shift, run from 160 to 702 cm⁻¹, and number 27. The lowest one's kinetic energy is 89% Mn, and the highest one's 99% O. With the field that a long polar wave brings, the highest frequency in any direction is 771 cm⁻¹, and that vibration's kinetic energy is 68% O and 29% Ti."]}, "run_times": {"this_calculation": ["Our DFT code, PBE0 DFPT Γ-point phonons with their ground state (10 atoms, 50 k-points, spin-polarised): 16 min on 16 vCPUs (AMD EPYC).", "Our DFT code, PBE0 single point (10 atoms, 50 k-points, spin-polarised): 59 s on 16 vCPUs (AMD EPYC).", "Our DFT code, PBE0 DFPT permittivity and Born charges with their ground state (10 atoms, 50 k-points, spin-polarised): 3.0 min on 16 vCPUs (AMD EPYC).", "Together these used 5.3 vCPU-hours."]}}